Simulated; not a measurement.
{"title": "Fe dissolved in hexagonal MoC", "series": ["Fe in conducting carbides, between the sites", "Fe in conducting carbides, on a metal's site", "Fe in conducting carbides, on a non-metal's site", "Guests in hexagonal MoC, between the sites", "Guests in hexagonal MoC, on the C site", "Guests in hexagonal MoC, on the Mo site"], "method": "Plane-wave PAW DFT in our DFT code, in a neutral periodic cell of the ideal crystal, of fixed size, at 0 K, with no zero-point energy or spin–orbit coupling. The learned potential PET-OMat-S 1.0 proposed starting structures, and gives none of the values. r²SCAN relaxed them with quicker settings: a 2×2×2 k-mesh, a smearing of 0.2 eV, coarser grids, larger cores for a host's late metals, and plane waves that fade out around 390 eV. r²SCAN's energies are single points at those structures, on a 6×6×6 mesh (interpolated from a coarser one) with that cutoff at 510 eV and a search for lower electronic and magnetic states, and are extrapolated from a smearing of 0.1 eV to none. PBEsol, RPBE and optB86b-vdW gave single points on the coarse mesh, with spin only where r²SCAN has moments and with those structures stretched to each one's own lattice, and take r²SCAN's correction for the mesh.", "definitions": "A solution energy is that of putting one guest atom in the crystal, and is positive where that costs energy. The guest comes from body-centred cubic Fe, whose atoms' moments, in μB, are 2.6 in r²SCAN, 2.1 in PBEsol, 2.2 in RPBE and 2.1 in optB86b-vdW. A removed host atom goes to a reservoir at either of two limits. Each is where the host meets that pure element (body-centred cubic Mo; diamond) or, if that comes first, where the other element's vacancies cost nothing. Each method has its own limits, which are named as in r²SCAN. These are outer bounds, which ignore antisites, the host's other compounds and any that the guest would form. A relaxation volume is by how much the defect would swell the crystal at a fixed shape (which the bulk modulus also assumes), from the cell's pressure. The strain energy is roughly what that swelling would take off the solution energy, and hasn't been taken off. A route's highest saddle includes the making of any vacancy, and so is its activation energy in equilibrium, along its easiest direction. Routes and sites that aren't listed aren't compared, and may be lower.", "known_errors": "These solution energies haven't been checked against measurements. Interstitials' barriers in compounds haven't been checked against measurements. In compounds, activation energies were on average 51% off the measured ones, and 9 of 10 were too high. That misses our mark for the values. In tests, a final mesh 1.6 times as dense moved 9 solution energies by 0.03 eV on average (0.9% of their size, and 0.06 eV at most). Cells of twice the size moved 15 solution energies by 0.05 eV on average (1.4% of their size, and 0.19 eV at most). VASP in our DFT code's place moved 9 solution energies by 0.01 eV on average (0.3% of their size, and 0.03 eV at most).", "doubts": ["Some of these results are doubtful; see the notes after them."], "host": {"name": "hexagonal MoC", "structure": "WC type", "space_group": "P-6m2 (187)", "r²SCAN lattice constants, Å": [2.912, 2.912, 2.817], "r²SCAN bulk modulus, GPa": 365, "supercell": "128 sites, at least 11.27 Å from their images", "formation energy, eV per atom": {"r²SCAN": -0.21, "PBEsol": -0.22, "RPBE": -0.18, "optB86b-vdW": -0.22}, "r²SCAN mean Bader charges, e": {"Mo": 1.34, "C": -1.34}, "r²SCAN chemical potentials, in eV from the pure elements'": {"Mo-rich": {"Mo": 0.0, "C": -0.43}, "C-rich": {"Mo": -0.43, "C": 0.0}}}, "sites": {"on the Mo site": {"solution energy, eV": {"against pure Mo": {"r²SCAN": 2.34, "PBEsol": 1.62, "RPBE": 1.7, "optB86b-vdW": 1.66}, "Mo-rich": {"r²SCAN": 2.34, "PBEsol": 1.62, "RPBE": 1.7, "optB86b-vdW": 1.66}, "C-rich": {"r²SCAN": 1.91, "PBEsol": 1.17, "RPBE": 1.34, "optB86b-vdW": 1.21}}, "agreement": "r²SCAN, PBEsol, RPBE and optB86b-vdW put its value against pure Mo from 1.62 to 2.34 eV, a spread of 31% of r²SCAN's value.", "in r²SCAN": {"guest's nearest atoms' distances, Å": {"C": [2.17, 2.17, 2.17, 2.17, 2.18, 2.18], "Mo": [2.79, 2.79]}, "guest's Bader charge, e": 0.75, "guest's Bader volume, Å³": 9.4, "guest's moment, μB": 1.54, "relaxation volume, Å³": -3.7, "guest's moment in the other methods, μB": {"PBEsol": 0.0, "RPBE": 0.0, "optB86b-vdW": 0.0}, "those distances in the perfect crystal, Å": {"C": [2.19, 2.19, 2.19, 2.19, 2.19, 2.19], "Mo": [2.82, 2.82]}, "guest's distance from the site, Å": 0.0, "largest move of a host atom, Å": 0.03, "strain energy of the fixed cell, eV": 0.01, "atoms around the guest (x y z from it, Å)": "C -1.45 -0.84 -1.38; C -1.45 -0.84 1.38; C 1.45 -0.84 1.38; C 1.45 -0.84 -1.38; C 0.00 1.68 1.38; C 0.00 1.68 -1.38; Mo 0.00 0.00 -2.79; Mo 0.00 0.00 2.79; Mo -1.45 -2.50 0.00; Mo 1.45 -2.50 0.00; Mo -2.89 0.00 0.00; Mo 2.89 0.00 0.00; Mo -1.44 2.51 0.00; Mo 1.44 2.51 0.00"}}, "on the C site": {"solution energy, eV": {"against pure C": {"r²SCAN": 4.98, "PBEsol": 4.44, "RPBE": 4.42, "optB86b-vdW": 4.41}, "Mo-rich": {"r²SCAN": 4.55, "PBEsol": 3.99, "RPBE": 4.05, "optB86b-vdW": 3.96}, "C-rich": {"r²SCAN": 4.98, "PBEsol": 4.44, "RPBE": 4.42, "optB86b-vdW": 4.41}}, "agreement": "r²SCAN, PBEsol, RPBE and optB86b-vdW put its value against pure C from 4.41 to 4.98 eV, a spread of 11% of r²SCAN's value.", "in r²SCAN": {"guest's nearest atoms' distances, Å": {"C": [2.07, 2.07], "Mo": [2.22, 2.22, 2.22, 2.22]}, "guest's Bader charge, e": -0.35, "guest's Bader volume, Å³": 10.9, "guest's moment, μB": 0.0, "relaxation volume, Å³": 9.0, "those distances in the perfect crystal, Å": {"Mo": [2.19, 2.19, 2.19, 2.19, 2.19, 2.19], "C": [2.82, 2.82]}, "guest's distance from the site, Å": 1.09, "largest move of a host atom, Å": 0.18, "strain energy of the fixed cell, eV": 0.07, "atoms around the guest (x y z from it, Å)": "C 0.54 -2.00 0.00; C 2.00 0.53 0.00; Mo 0.58 1.52 1.51; Mo 0.58 1.52 -1.51; Mo -1.02 -1.27 1.51; Mo -1.02 -1.27 -1.51; Mo 1.99 -1.15 -1.41; Mo 1.99 -1.15 1.41; C -0.95 0.55 2.83; C -0.95 0.55 -2.83; Mo -2.36 1.36 1.42; Mo -2.36 1.36 -1.42; C 0.54 3.10 0.00; C -2.41 -2.02 0.00"}}, "added, as an interstitial": {"solution energy, eV": {"r²SCAN": 5.93, "PBEsol": 5.46, "RPBE": 5.5, "optB86b-vdW": 5.42}, "agreement": "r²SCAN, PBEsol, RPBE and optB86b-vdW put it from 5.42 to 5.93 eV, a spread of 9% of r²SCAN's value.", "in r²SCAN": {"form": "The guest lies off the sites, 1.48 Å from the nearest.", "guest's nearest atoms' distances, Å": {"C": [1.75, 1.9, 1.9], "Mo": [2.27, 2.27, 2.27, 2.27]}, "guest's Bader charge, e": -0.02, "guest's Bader volume, Å³": 8.3, "guest's moment, μB": 0.0, "relaxation volume, Å³": 14.1, "atoms around the guest (x y z from it, Å)": "C 1.51 0.88 0.00; C -0.25 -1.89 0.00; C -1.76 0.73 0.00; Mo 1.34 -1.04 1.50; Mo 1.34 -1.04 -1.50; Mo -0.24 1.69 1.50; Mo -0.24 1.69 -1.50; Mo -1.72 -0.99 1.44; Mo -1.72 -0.99 -1.44; C 1.29 0.75 2.82; C 1.29 0.75 -2.82; C 2.75 -1.81 0.00; C -0.19 3.29 0.00; C -0.17 -1.81 2.83; C -0.18 -1.81 -2.83; C -1.66 0.76 2.83; C -1.66 0.76 -2.83", "strain energy of the fixed cell, eV": 0.17}}}, "compared": {"Mo-rich": {"lowest of these sites": {"r²SCAN": "Mo site", "PBEsol": "Mo site", "RPBE": "Mo site", "optB86b-vdW": "Mo site"}, "each route's highest saddle over the guest on its lowest site, eV": {"as an interstitial": {"r²SCAN": 5.2, "PBEsol": 5.27, "RPBE": 5.27, "optB86b-vdW": 5.3}, "by Mo vacancies": {"r²SCAN": 8.57, "PBEsol": 9.37, "RPBE": 8.37, "optB86b-vdW": 9.06}, "by C vacancies": {"r²SCAN": 6.24, "PBEsol": 6.34, "RPBE": 5.96, "optB86b-vdW": 6.19}}, "lowest of these routes": {"r²SCAN": "as an interstitial", "PBEsol": "as an interstitial", "RPBE": "as an interstitial", "optB86b-vdW": "as an interstitial"}}, "C-rich": {"lowest of these sites": {"r²SCAN": "Mo site", "PBEsol": "Mo site", "RPBE": "Mo site", "optB86b-vdW": "Mo site"}, "each route's highest saddle over the guest on its lowest site, eV": {"as an interstitial": {"r²SCAN": 5.63, "PBEsol": 5.72, "RPBE": 5.64, "optB86b-vdW": 5.75}, "by Mo vacancies": {"r²SCAN": 8.15, "PBEsol": 8.92, "RPBE": 8.01, "optB86b-vdW": 8.61}, "by C vacancies": {"r²SCAN": 7.52, "PBEsol": 7.69, "RPBE": 7.06, "optB86b-vdW": 7.54}}, "lowest of these routes": {"r²SCAN": "as an interstitial", "PBEsol": "as an interstitial", "RPBE": "as an interstitial", "optB86b-vdW": "as an interstitial"}}}, "notes_on_the_results": {"doubts": ["The route by C vacancies has doubts, which its own record lists."]}, "run_times": ["r²SCAN relaxation of the perfect supercell, in our DFT code (128 atoms): 54 s on 16 vCPUs (AMD EPYC).", "r²SCAN single points at the full cutoff, on the fine mesh with a search for lower electronic states, and on the coarse mesh, in our DFT code (128 atoms): 853 s on 16 vCPUs (AMD EPYC).", "single points in PBEsol, RPBE, optB86b-vdW, in our DFT code (128 atoms): 249 s on 8 vCPUs (AMD EPYC).", "relaxations of a reference crystal or molecule in each functional, in our DFT code, 8 runs (1 to 8 atoms): 5 to 45 s each on 8 vCPUs (AMD EPYC).", "a search for single sites' forms with the learned potential PET-OMat-S 1.0, which only proposes structures, 2 runs (128 atoms): 83 to 133 s each on 4 vCPUs (AMD EPYC).", "r²SCAN relaxations of one site, in our DFT code, 2 runs (128 atoms): 393 to 1,070 s each on 8 vCPUs (AMD EPYC 9755).", "r²SCAN single points at the full cutoff, on the fine mesh with a search for lower electronic states, and on the coarse mesh, in our DFT code, 8 runs (128 to 129 atoms): 28 to 49 s each on one H100.", "single points in PBEsol, RPBE, optB86b-vdW, in our DFT code, 3 runs (128 to 129 atoms): 12 to 122 s each on one H100.", "a search for forms and paths with the learned potential PET-OMat-S 1.0, which only proposes structures (129 atoms): 1,034 s on 8 vCPUs (AMD EPYC).", "a stretch of the search for the lowest path, which is many r²SCAN relaxations and elastic bands, in our DFT code (129 atoms): 1,290 s on one H100."]}